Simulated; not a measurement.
{"formula": "Ba3Sb2O", "space_group": "Cmcm", "property": "orbital make-up of the electronic states", "method": {"name": "r²SCAN+rVV10, with Löwdin's projections of the states", "program": "our DFT code", "known_error": "In our tests on 61 crystals, our DFT code and VASP agreed within 0.05 eV on a centre and 1 point on a share nine times in ten, but another choice of orbitals often changes a share by 10 to 60% of itself, and typically moves a centre by 0.1 eV, or by 0.3 for an early metal's d and 0.7 for a metal's p."}, "notes": ["Our DFT code projects the states on free atoms' orbitals, made orthogonal by Löwdin's method, and our own script averages over energy, so counts and shares are approximate.", "A shell's centre is the mean energy of the middle 80% of its filled states, over all its element's atoms, and its marks are the means around their 10% and 90% points. Its count includes its share of the bonds, so a formally empty shell has one too.", "What a shell has below the lowest energy that is counted, as in the 2s bands of N, O and F, is left out, so its count can be short.", "Energies are from the valence-band top, and states are counted down to −12 eV, or −17 for Ba 5p and Sb 5s. A shell may have gaps between its marks, so its centre is a mean and needn't be a level. Weight in a distant band can pull a mark far out, and the centre too.", "The shares of the highest filled and the lowest empty state are means over any states that are degenerate with them. Those within 0.3 eV can differ, since a flatter band nearby can outweigh that state.", "The rest of the states lies in shells that aren't named, such as most elements' outer s, or in no orbital, as between the atoms. Most metals' empty p shells aren't projected on, so their neighbours' counts and shares take in part of that weight.", "The empty d shell of Ba is projected on for the shares, and not for the counts.", "The d shell of Ba is wide enough to take in part of the neighbours' states, so its weight in the filled states can be too high.", "These states are calculated without spin–orbit coupling, which would split Ba 5p and Sb 5p.", "The remaining notes are on the crystal's structure and ground state.", "With spin–orbit coupling a gap in r²SCAN+rVV10 is usually too narrow, so it needn't be nearer the real one than the gap without."], "caution": "The crystal's structure or ground state is in some doubt; see the notes after the results.", "values": {"filled_shells": {"Ba 5p": {"electrons_per_atom": 5.9, "centre_eV": -13.57, "lower_mark_eV": -14.1, "upper_mark_eV": -13.1}, "Sb 5s": {"electrons_per_atom": 1.8, "centre_eV": -8.58, "lower_mark_eV": -9.7, "upper_mark_eV": -7.1}, "Sb 5p": {"electrons_per_atom": 4.4, "centre_eV": -1.67, "lower_mark_eV": -3.1, "upper_mark_eV": -0.4}, "O 2p": {"electrons_per_atom": 5.3, "centre_eV": -3.26, "lower_mark_eV": -3.5, "upper_mark_eV": -2.6}}, "shares_within_0.3_eV_of_the_valence_band_top_percent": {"Sb 5p": 72, "Ba 5d": 22, "O 2p": 1, "Sb 5s": 1, "the rest": 4}, "shares_within_0.3_eV_of_the_conduction_band_bottom_percent": {"Ba 5d": 49, "Sb 5p": 28, "Sb 5s": 7, "O 2p": 2, "the rest": 14}, "shares_of_the_highest_filled_state_percent": {"Sb 5p": 71, "Ba 5d": 28, "the rest": 1}, "shares_of_the_lowest_empty_state_percent": {"Ba 5d": 51, "Sb 5p": 25, "Sb 5s": 9, "O 2p": 1, "the rest": 14}}, "structure": {"cell": {"a": 11.327, "b": 9.769, "c": 7.311}, "sites": [["Ba", "4c", 0, 0.1559, 0.25], ["Ba", "8e", 0.345, 0, 0], ["Sb", "8g", 0.1262, 0.816, 0.25], ["O", "4c", 0, 0.4182, 0.25]], "relaxed_in": "r²SCAN+rVV10", "starting_structure": "a calculated one from the Alexandria database"}, "ground_state": {"method": "r²SCAN+rVV10", "program": "our DFT code", "energy_above_hull_meV_per_atom": 60, "magnetic_order": "none"}, "notes_on_the_results": {"notes": ["The highest energy at which Ba 5p holds most of the states is −12.94 eV, and the next band begins 3.10 eV above that.", "The remaining notes are on the crystal's structure and ground state.", "The crystal lies 60 meV per atom above another structure of this formula, a measured one (COD 2011977) in space group Pbam.", "In r²SCAN+rVV10, a gap as narrow as this crystal's is often half the real one, or less."]}, "run_times": {"this_property": ["Our DFT code, r²SCAN+rVV10 single point with density of states, 2 runs (12 atoms, 4×4×4 k-mesh, 8×8×8 k-mesh for the density of states): 57 to 66 s each on 16 vCPUs (Intel Xeon).", "Of these, the runs added for the analysis of the shells (methods run: r²SCAN+rVV10) used 15 vCPU-minutes.", "Of these, the runs added for the analysis of the band edges (methods run: r²SCAN+rVV10) used 18 vCPU-minutes.", "A calculation may also rest on runs that weren't added for it."]}}